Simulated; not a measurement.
{"formula": "NpFe4Al8", "space_group": "I4/mmm", "property": "Mössbauer parameters", "of": {"nucleus": "237Np"}, "method": {"name": "r²SCAN", "program": "dft", "known_error": "In our tests its isomer shifts missed 6 measured ones by 6 mm/s on average, of a range of 92."}, "notes": ["The parameters are for atoms at rest. They are calculated with harder PAW data than usual. Velocities are for the γ ray of 59.54 keV. The coupling is eQVzz, for the ground level's tabulated quadrupole moment Q of +3886 mb (Stone, IAEA, INDC(NDS)-0833, 2021).", "The isomer shift is against NpAl₂, from the density at the nucleus by a straight line that is fitted to the measured shifts of 6 sites. So few sites, of which only one is in a metal, make the known error itself unsure. The one of Np(VI) was missed by 16 mm/s when it was left out of the fit. We haven't compared this nucleus's calculated couplings with measured ones.", "Spin–orbit coupling is left out, which can move the gradients at and beside Np. In our tests it moved some heavy elements' by next to nothing, and Bi's in Bi₂Se₃ by over half.", "The gradients are those of the magnetic state, whose order, uneven filling of the orbitals or slight distortion can give a site a gradient or an asymmetry that the structure's symmetry forbids.", "The remaining notes are on the crystal's structure and ground state.", "A partly filled 5f shell has several states in r²SCAN, and a calculation can end in one that is up to 0.1 eV per atom above the lowest, with another gap and another ranking of the magnetic orders. In our tests, r²SCAN's volumes for metals with moments on uranium, plutonium or americium ran from 6% too small to 15% too large.", "The ground state's moments on neptunium are the spins alone, without the orbital moments that spin–orbit coupling brings. The real moments on neptunium, and their order, may be quite different, and in many such metals they vanish.", "DFT can miss strong correlation in the 5f bands of neptunium, so the real states at the Fermi level may be quite different.", "r²SCAN can give a metal moments that are too large, or that the real one lacks, and can choose the wrong order."], "caution": "The crystal's structure or ground state is in some doubt; see the notes after the results.", "values": {"sites": {"Np": {"isomer_shift_mm_per_s": 4, "quadrupole_coupling_mm_per_s": null}}}, "structure": {"cell": {"a": 8.779, "c": 4.956}, "sites": [["Np", "2a", 0, 0, 0], ["Fe", "8f", 0.25, 0.25, 0.25], ["Al", "8i", 0.3436, 0, 0], ["Al", "8j", 0.2806, 0.5, 0]], "relaxed_in": "r²SCAN", "starting_structure": "a calculated one from the Materials Project"}, "ground_state": {"method": "r²SCAN", "program": "dft", "energy_above_hull_meV_per_atom": 0, "magnetic_order": "ferrimagnetic", "kind_of_order_is_decided_in_this_method": false}, "notes_on_the_results": {"notes": ["At Np the calculation gives a quadrupole coupling eQVzz of +31.99 mm/s, from Vzz = +16.3 along c and η = 0.18, with Vzz in 10²¹ V/m².", "No quadrupole coupling is given as a value, since the f shell may be partly filled, and this calculation can't be relied on for which of its orbitals are filled.", "No hyperfine field is given, since at Np it usually comes mostly from the 5f electrons' orbital moment, which needs spin–orbit coupling.", "The remaining notes are on the crystal's structure and ground state.", "The magnetic order is undecided, since most of the net moment is that of Np spins, alone or in chains or layers, on which the other spins' couplings largely cancel, and no order was obtained that differs only in that these alternate.", "In its magnetic order, a distortion strains the crystal by up to 0.6% and shifts atoms by up to 0.01 Å, which is averaged out in the structure that is given."]}, "run_times": {"this_property": ["r²SCAN single point with electric field gradients, 2 runs (13 atoms, spin-polarised, 800 eV cutoff): 3.0 min (500 k-points) and 3.2 min (1,215 k-points) on 16 vCPUs (AMD EPYC)."]}}